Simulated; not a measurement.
{"formula": "LiMn2SbO6", "space_group": "R3", "property": "electric field gradients and quadrupole couplings", "method": {"name": "r²SCAN+U (U = 1.7 eV on Mn)", "program": "dft", "known_error": "In our tests on 74 crystals, none a known magnet or with a U, 83 quadrupole couplings lay typically 10% from the measured ones, but small ones can be far off, and in four salts with nearly degenerate d orbitals Fe's Mössbauer splittings were mostly 1.6 to 3 times too large."}, "notes": ["The gradients are for atoms at rest. Vzz is the tensor's principal value of largest size. A coupling is the size of eQVzz/h, for the isotope's tabulated quadrupole moment Q (Stone, IAEA, INDC(NDS)-0833, 2021). A site's number counts its element's sites in the structure's order.", "Spin–orbit coupling is left out, which can move the gradients at and beside Sb. In our tests it moved some heavy elements' by next to nothing, and Bi's in Bi₂Se₃ by over half.", "The gradients are those of the magnetic state, whose order, uneven filling of the orbitals or slight distortion can give a site a gradient or an asymmetry that the structure's symmetry forbids. Where it makes a site's atoms differ, the largest is given. An NQR line leaves out the hyperfine field of that order, which would split it.", "The remaining notes are on the crystal's structure and ground state.", "In our tests on oxides, the gap in r²SCAN with a U missed measured ones by 0.5 eV on average, and was about as often too wide as too narrow.", "r²SCAN+U can choose the wrong magnetic order, or give one to a crystal that really has none."], "values": {"sites": {"Li": {"Vzz_1e21_V_per_m2": 0.075, "asymmetry": 0.0, "isotope": "7Li", "quadrupole_coupling_size_MHz": 0.073, "highest_NQR_line_MHz": 0.036}, "Mn1": {"Vzz_1e21_V_per_m2": 0.11, "asymmetry": 0.0, "isotope": "55Mn", "quadrupole_coupling_size_MHz": 0.874, "highest_NQR_line_MHz": 0.262}, "Mn2": {"Vzz_1e21_V_per_m2": 0.71, "asymmetry": 0.0, "isotope": "55Mn", "quadrupole_coupling_size_MHz": 5.68, "highest_NQR_line_MHz": 1.71}, "Sb": {"Vzz_1e21_V_per_m2": 3.27, "asymmetry": 0.0, "Vzz_axis": "along c", "isotope": "121Sb", "quadrupole_coupling_size_MHz": 42.9, "highest_NQR_line_MHz": 12.9}, "O1": {"Vzz_1e21_V_per_m2": -8.66, "asymmetry": 0.46, "isotope": "17O", "quadrupole_coupling_size_MHz": 5.36, "highest_NQR_line_MHz": 1.55}, "O2": {"Vzz_1e21_V_per_m2": -7.94, "asymmetry": 0.56, "isotope": "17O", "quadrupole_coupling_size_MHz": 4.91, "highest_NQR_line_MHz": 1.4}}}, "structure": {"cell": {"a": 5.101, "c": 14.406}, "sites": [["Li", "3a", 0, 0, 0], ["Mn", "3a", 0, 0, 0.2118], ["Mn", "3a", 0, 0, 0.728], ["Sb", "3a", 0, 0, 0.5271], ["O", "9b", 0.0165, 0.3101, 0.1282], ["O", "9b", 0.0442, 0.7033, 0.2805]], "relaxed_in": "r²SCAN+U (U = 1.7 eV on Mn)", "starting_structure": "a calculated one from the Alexandria database"}, "ground_state": {"method": "r²SCAN+U", "program": "dft", "energy_above_hull_meV_per_atom": 42, "magnetic_order": "ferromagnetic"}, "notes_on_the_results": {"notes": ["By Löwdin's projections, Sb's p orbital along the axis of Vzz holds 0.59 electrons, and the two across it 0.60 each on average. These counts move charge from anions to cations, so they compare only between sites with like neighbours, and to about 0.03 electron. In our tests an imbalance of under 0.2 electron followed the gradient poorly."]}, "run_times": {"this_property": ["r²SCAN+U single point with electric field gradients (10 atoms, 8×8×8 k-mesh, spin-polarised): 11 s on 16 vCPUs (AMD EPYC).", "r²SCAN+U single point (10 atoms, 8×8×8 k-mesh, spin-polarised): 35 s on 16 vCPUs (Intel Xeon).", "Together these used 12 vCPU-minutes."]}}